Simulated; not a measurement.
{"formula": "Zr4Rh5Ir", "space_group": "C2/m", "property": "Bader charges", "method": {"name": "r²SCAN, with Bader's analysis of the density", "program": "our DFT code", "known_error": "In our tests on over 100 crystals, our DFT code's and VASP's mean charges of an element differed by 0.01 e in the median, and by about 0.3 e at most, in perchlorates, where our DFT code's match a calculation with all the electrons."}, "notes": ["Sites are numbered by element in the order of the structure's list, and are given only where an element's atoms differ by 0.05 e or more.", "A Bader charge is not an oxidation state: in a salt it's usually smaller, and in an alloy it also counts how the atoms share the space.", "Our own script averages the atoms' charges, and gives any maximum of the density on a bond between two like atoms of a non-metal or metalloid to those atoms.", "Electrons between the atoms, as in an electride, count as an atom's unless the density has a maximum there.", "The values leave out spin–orbit coupling."], "structure": {"cell": {"a": 14.838, "b": 4.3, "c": 5.622, "beta": 111.11}, "sites": [["Zr", "4i", 0.1959, 0, 0.6238], ["Zr", "4i", 0.4193, 0, 0.1593], ["Rh", "2a", 0, 0, 0], ["Rh", "4i", 0.205, 0, 0.1191], ["Rh", "4i", 0.3856, 0, 0.6508], ["Ir", "2c", 0, 0, 0.5]], "relaxed_in": "r²SCAN", "starting_structure": "a calculated one from the Alexandria database"}, "values": {"mean_charges_e": {"Zr": 1.69, "Rh": -1.06, "Ir": -1.42}, "charges_of_unlike_sites_e": {"Rh1": -0.65, "Rh2": -1.21, "Rh3": -1.12}, "mean_basin_volumes_Å3": {"Zr": 12.6, "Rh": 19.1, "Ir": 21.6}}, "ground_state": {"method": "r²SCAN", "program": "our DFT code", "energy_above_hull_meV_per_atom": 18, "magnetic_order": "none"}, "run_times": {"this_property": ["Our DFT code, r²SCAN single point with Bader charges (10 atoms, 576 k-points): 17 s on 16 vCPUs (AMD EPYC)."]}}